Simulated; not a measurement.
{"property": "formation energy and charge levels of a defect in a 2D semiconductor or insulator", "host": "monolayer SnO (litharge type)", "formula": "SnO", "defect": "Na on a site of Sn", "symbol": "Na_Sn", "series": ["Atoms on a site of Sn, in monolayer SnO, with what is put in changing", "Monolayers with Na on the site of a cation, with the host changing"], "method": "Plane-wave PAW DFT in our DFT code, on a free-standing monolayer that repeats only in its plane, with no symmetry and no vibrations. r²SCAN+rVV10 made 66 rough relaxations in a cell of 64 sites at one k-point, from different sites, remade bonds, random moves and net spins, and from the lowest neutral shapes among 120 relaxations in a learned potential. The search had no starts from the learned potential PET-MAD. In 3,051 other cases its starts gave a neutral form over 0.1 eV (4% of a typical gap) below the other first starts' in 1.0%, and such a form of another defect in 2.4%. That test covered only neutral states. r²SCAN+rVV10 relaxed the lowest few at each charge in the main cell of 100 sites at Γ, and HSE06, which has no dispersion here, relaxed the lowest few of those, and each charge's shape at the next. r²SCAN+rVV10 also tried HSE06's lowest. rev-vdW-DF2 relaxed only r²SCAN+rVV10's lowest, or failing that HSE06's. Each of these three functionals has its own lattice, which is held. Forces were brought under 0.025 eV/Å. The charges from −2 to +2 were tried. The screened hybrid is a single point on HSE06's structure. It is r²SCAN with a share of exact exchange that follows the sheet's calculated screening, from 21% at short range to 100% at long range. Spin–orbit coupling is only in the values that name it, which are single points with any moment along the normal. Each listed charge's lowest state in the main cell was tested by our DFT code's search for lower electronic states. A charged cell is corrected to a lone defect by our own form of the dielectric-slab correction (after Komsa and others, Phys. Rev. X 4, 031044), with r²SCAN+rVV10's static polarisabilities and the far atoms' potentials.", "lab_check_and_known_error": "This kind missed its lab check for levels, sites and ionisation energies, and passed it for the type of doping. The levels were measured by tunnelling in Mo and W dichalcogenides on substrates, while these sheets are free, and are themselves uncertain by 0.1 to 0.35 eV. With spin–orbit shifts added, HSE06's one-electron levels missed 21 measured depths by 0.30 eV on average (14% of the gap, against a mark of 10%), mostly by being shallower, and ordered 87% of clearly different pairs rightly. Its charge transition levels missed 12 by 0.29 eV (15%), the screened hybrid's by 0.27 (14%), and both ordered only 55% rightly. HSE06 had the measured type of doping in 24 of 26 cases, and the site, shape or spin in 10 of 14, some of them measured on thicker crystals, and two hosts' ionisation energies missed by 3% on average. Before doubtful measurements were set aside those were 25 of 29, 10 of 15 and, for three hosts, 6%. No formation energy was checked against a measurement. In r²SCAN+rVV10, and mostly in Mo and W dichalcogenides, a cell about twice as large moved formation energies and levels by 0.02 eV on average (under 1% of the mean energy or gap), though a shallow carrier's can move by 0.2. In that functional VASP repeated 49 formation energies to 0.02 eV on average (0.7% of their mean size), and 99 levels to under 0.01 eV (0.3% of the gap). In 59 cases from across this kind, a search with three times the starts found an HSE06 state that was over 0.1 eV lower (4% of a typical gap) at 10 of 195 charges, by up to 0.85 eV, though at none in a Mo or W dichalcogenide.", "definitions": "A defect counts as named while its guests stay near their sites and no other atom leaves its own by most of a bond. Other defects of the same atoms, such as swaps, weren't searched in full. Charge transition levels are thermodynamic, between the lowest shapes and spins found at each charge, and include the weakly screened energy of charging a sheet in vacuum. Of the band gaps, only the screened hybrid's and G₀W₀'s have that energy too, so a level just beyond another method's edge (a negative depth) can be inside a free sheet's gap. The screened hybrid's depths can be a few tenths of an eV too large, as its gap is mostly wider than G₀W₀'s and lacks spin–orbit coupling. A substrate or a dielectric would narrow the gap, and make donors and acceptors shallower. A carrier spreads over the cell if its mean weight on the outer half of the atoms is over 60% of that on all. A charge that is only such a carrier isn't counted, and a method that doesn't hold a charge has no value for its levels. A defect that is positive at mid-gap acts as a donor, and one that is negative as an acceptor, while a neutral one may still be a deep trap. There two charges are given where a level lies within 0.1 eV, and a neutral defect's spread carrier counts as given up. The screening length is 2π times the in-plane polarisability. One-electron levels are Kohn–Sham eigenvalues above that method's valence band, aligned by the far atoms with no charge correction. They're among the ten bands on either side of the last filled one, less those that spread over the cell. Without spin or spin–orbit coupling each holds two electrons. HSE06's solid reservoirs have r²SCAN+rVV10's cells, which are scaled to its own minimum unless they hold layers, chains or molecules. In a limit that is rich in one of the host's elements, the monolayer sets the other's, and no further compound is considered. A method in which the monolayer is unstable against its elements has no such limits. Heights count from the bent sheet, and nearest atoms are in Å from the defect's middle, with z along the normal. Moments are Hirshfeld's. A small v is a vacancy.", "notes": ["The defects' structures include a slight distortion of the whole sheet.", "Na_Sn(+2) is counted, in r²SCAN+rVV10 and the runs that start from it, with another shape. There: One Na lies 0.19 Å outwards and 0.45 Å sideways from a site of Sn, with 4 O at 2.34 (×2) and 2.36 (×2) Å and 4 Sn at 3.32 (×2) and 3.56 (×2) Å. Of the host's atoms, these have drawn together: Sn–Sn from 3.76 to 2.87 Å and Sn–Sn from 3.76 to 3.10 Å. The sheet bends by 0.6 Å across the cell.", "Na_Sn(+2) bends or strains the whole cell, so its energy depends on the cell's size.", "Na_Sn(+1) is counted, in r²SCAN+rVV10 and the runs that start from it, with another shape. There: One Na lies 0.10 Å outwards and 0.46 Å sideways from a site of Sn, with 4 O at 2.32 and 2.35 (×3) Å and 5 Sn at 3.29 (×2), 3.54 (×2) and 3.59 Å. Of the host's atoms, these have drawn together: Sn–Sn from 3.76 to 2.88 Å. The sheet bends by 0.5 Å across the cell.", "Na_Sn(-2) fits the model of its charge poorly, so its correction is less sure.", "In the screened hybrid the charge +2 isn't listed as stable, since it's the lowest only at Fermi levels where the perfect sheet itself traps carriers, or within 0.05 eV of those.", "In the screened hybrid the charge +1 is stable over less than 0.15 eV, which is within the method's error.", "In the screened hybrid the charge -2 isn't listed as stable, since it's the lowest only at Fermi levels where the perfect sheet itself traps carriers, or within 0.05 eV of those."], "host_values": {"lattice_constants_Å": {"HSE06": [3.778], "r²SCAN+rVV10": [3.755], "rev-vdW-DF2": [3.815]}, "bonds_in_HSE06_Å": {"Sn–O": [2.22]}, "band_gap_eV": {"HSE06": 3.99, "screened hybrid": 5.62, "r²SCAN+rVV10": 3.42, "rev-vdW-DF2": 3.05, "r²SCAN+rVV10 with spin–orbit coupling": 3.41, "G₀W₀ from r²SCAN, on HSE06's structure": 5.5}, "valence_band_from_the_vacuum_eV": {"HSE06": -6.1, "screened hybrid": -7.05, "r²SCAN+rVV10": -5.85, "rev-vdW-DF2": -5.58, "r²SCAN+rVV10 with spin–orbit coupling": -5.86}, "static_screening_length_in_r²SCAN+rVV10_Å": 35.6, "carriers_trapped_by_the_perfect_sheet": {"about": "In the same cells and methods, the sheet with no defect was searched for a pair of holes or of electrons that traps itself, from joined atoms and broken bonds, and in HSE06 for a single carrier, from a few distortions. A positive depth means that they are lower trapped than in the band, and a negative one that the state is metastable. No barrier to trapping was calculated, and none of this was checked against a measurement.", "states": [{"carriers": "an electron", "structure_in_HSE06": "Of the host's atoms, these have drawn apart: O–Sn from 2.22 to 3.40 Å (×2). The sheet bends by 0.2 Å across the cell. The largest moment is 0.62 μB, on Sn.", "transition": "(0/-1)", "below_the_conduction_band_eV": {"HSE06": 0.28, "screened hybrid": 0.99}}, {"carriers": "two electrons", "structure_in_HSE06": "Of the host's atoms, these have drawn together: Sn–Sn from 3.78 to 2.96 Å. Of the host's atoms, these have drawn apart: O–Sn from 2.22 to 3.37 Å (×2) and O–Sn from 2.22 to 3.41 Å (×2). The sheet bends by 0.2 Å across the cell.", "transition": "(0/-2)", "below_the_conduction_band_eV": {"HSE06": 0.14, "screened hybrid": 0.84, "r²SCAN+rVV10": -0.21}}, {"carriers": "a hole", "structure_in_HSE06": "No bond is made or broken. The largest moment is 0.52 μB, on Sn.", "transition": "(+1/0)", "above_the_valence_band_eV": {"HSE06": 0.01, "screened hybrid": 0.78}}, {"carriers": "two holes", "structure_in_HSE06": "One O lies 0.25 Å from the sheet's middle plane, with 1 O at 1.45 Å and 2 Sn at 2.18 and 2.20 Å. A site of O is empty, and around it Sn–Sn is 3.74, 3.85, 3.89, 4.02, 4.16 and 4.33 Å, against 3.54 and 3.78 Å in the perfect sheet. Of the host's atoms, these have drawn apart: O–Sn from 2.22 to 2.68 Å and O–Sn from 2.22 to 2.90 Å. The sheet bends by 0.3 Å across the cell.", "transition": "(+2/0)", "above_the_valence_band_eV": {"HSE06": -1.02, "screened hybrid": -0.39, "r²SCAN+rVV10": -1.55}}]}, "formation_energy_eV_per_formula_unit": {"HSE06": -2.35, "r²SCAN+rVV10": -2.63, "rev-vdW-DF2": -2.62}}, "formation_energy_when_neutral_eV": {"from bcc Na and α-Sn": {"HSE06": -0.12, "r²SCAN+rVV10": -0.09, "rev-vdW-DF2": 0.11}, "on the two limits": "They are lower bounds, since a guest's own compounds with the host's elements may form first, which can raise them by several eV.", "Sn-rich, with Na from bcc Na": {"HSE06": -0.12, "r²SCAN+rVV10": -0.09, "rev-vdW-DF2": 0.11}, "O-rich, with Na from bcc Na": {"HSE06": -2.47, "r²SCAN+rVV10": -2.72, "rev-vdW-DF2": -2.51}}, "charge_with_the_Fermi_level_at_mid_gap": {"HSE06": "-1", "screened hybrid": "-1", "r²SCAN+rVV10": "-1", "rev-vdW-DF2": "-1"}, "charges_stable_within_the_gap": {"HSE06": [1, 0, -1], "screened hybrid": [1, 0, -1]}, "charge_transition_levels": [{"transition": "(+2/+1)", "caution": "Some of these results are doubtful; see the notes after them.", "from_the_vacuum_eV": {"HSE06": -6.62, "screened hybrid": -6.76, "r²SCAN+rVV10": -6.74, "rev-vdW-DF2": -6.57, "r²SCAN+rVV10 with spin–orbit coupling": -6.75}, "above_the_valence_band_eV": {"HSE06": -0.52, "screened hybrid": 0.29, "r²SCAN+rVV10": -0.89, "rev-vdW-DF2": -0.99, "r²SCAN+rVV10 with spin–orbit coupling": -0.89}, "below_the_conduction_band_eV": {"HSE06": 4.51, "screened hybrid": 5.33, "r²SCAN+rVV10": 4.3, "rev-vdW-DF2": 4.04, "r²SCAN+rVV10 with spin–orbit coupling": 4.29}, "notes_on_the_results": {"caution": ["In HSE06 and the screened hybrid the perfect sheet's own level for trapped holes is deeper than this one or within 0.2 eV of it, so in this step the defect holds them little better, if at all. At the charge +2, r²SCAN+rVV10 has another shape or spin than HSE06, and rev-vdW-DF2 starts from that. At the charge +1, r²SCAN+rVV10 has another shape or spin than HSE06, and rev-vdW-DF2 starts from that."]}}, {"transition": "(+1/0)", "caution": "Some of these results are doubtful; see the notes after them.", "from_the_vacuum_eV": {"HSE06": -5.82, "screened hybrid": -6.19, "r²SCAN+rVV10": -5.92, "rev-vdW-DF2": -5.77, "r²SCAN+rVV10 with spin–orbit coupling": -5.92}, "above_the_valence_band_eV": {"HSE06": 0.28, "screened hybrid": 0.87, "r²SCAN+rVV10": -0.06, "rev-vdW-DF2": -0.19, "r²SCAN+rVV10 with spin–orbit coupling": -0.06}, "below_the_conduction_band_eV": {"HSE06": 3.71, "screened hybrid": 4.75, "r²SCAN+rVV10": 3.48, "rev-vdW-DF2": 3.24, "r²SCAN+rVV10 with spin–orbit coupling": 3.47}, "notes_on_the_results": {"caution": ["In the screened hybrid the perfect sheet's own level for trapped holes is deeper than this one or within 0.2 eV of it, so in this step the defect holds them little better, if at all. At the charge +1, r²SCAN+rVV10 has another shape or spin than HSE06, and rev-vdW-DF2 starts from that."]}}, {"transition": "(0/-1)", "from_the_vacuum_eV": {"HSE06": -5.07, "screened hybrid": -5.21, "r²SCAN+rVV10": -5.13, "rev-vdW-DF2": -4.99, "r²SCAN+rVV10 with spin–orbit coupling": -5.14}, "above_the_valence_band_eV": {"HSE06": 1.03, "screened hybrid": 1.85, "r²SCAN+rVV10": 0.72, "rev-vdW-DF2": 0.59, "r²SCAN+rVV10 with spin–orbit coupling": 0.72}, "below_the_conduction_band_eV": {"HSE06": 2.96, "screened hybrid": 3.77, "r²SCAN+rVV10": 2.69, "rev-vdW-DF2": 2.46, "r²SCAN+rVV10 with spin–orbit coupling": 2.69}}, {"transition": "(-1/-2)", "from_the_vacuum_eV": {"HSE06": -1.52, "screened hybrid": -1.56, "r²SCAN+rVV10": -1.65, "rev-vdW-DF2": -1.57, "r²SCAN+rVV10 with spin–orbit coupling": -1.67}, "above_the_valence_band_eV": {"HSE06": 4.58, "screened hybrid": 5.49, "r²SCAN+rVV10": 4.2, "rev-vdW-DF2": 4.01, "r²SCAN+rVV10 with spin–orbit coupling": 4.19}, "below_the_conduction_band_eV": {"HSE06": -0.59, "screened hybrid": 0.13, "r²SCAN+rVV10": -0.79, "rev-vdW-DF2": -0.96, "r²SCAN+rVV10 with spin–orbit coupling": -0.78}, "notes_on_the_results": {"caution": ["In HSE06 and the screened hybrid the perfect sheet's own level for trapped electrons is deeper than this one or within 0.2 eV of it, so in this step the defect holds them little better, if at all."]}}], "agreement_of_the_methods": "HSE06, r²SCAN+rVV10 and rev-vdW-DF2 all put the formation energy from the elements within 0.15 eV of zero. HSE06, screened hybrid, r²SCAN+rVV10 and rev-vdW-DF2 agree on its charge at mid-gap. From the vacuum, the 4 functionals' (+2/+1) levels span 0.19 eV, or 5% of HSE06's gap. From the vacuum, the 4 functionals' (+1/0) levels span 0.42 eV, or 11% of HSE06's gap. From the vacuum, the 4 functionals' (0/-1) levels span 0.22 eV, or 6% of HSE06's gap. From the vacuum, the 4 functionals' (-1/-2) levels span 0.13 eV, or 3% of HSE06's gap.", "states": [{"charge": 2, "method": "HSE06", "net_spin_μB": 1, "structure": "One O lies 0.67 Å along the normal and 0.64 Å sideways from a site of O, with 2 Sn at 1.94 and 2.12 Å and 1 Na at 2.33 Å. From it, that site's other neighbours are 1 Sn at 2.92 Å. One O lies 0.80 Å along the normal and 0.76 Å sideways from a site of O, with 3 Sn at 1.93, 2.22 and 2.28 Å. From it, that site's other neighbours are 1 Sn at 3.65 Å. One Na lies 0.10 Å outwards and 0.18 Å sideways from a site of Sn, with 4 O at 2.30, 2.33 (×2) and 2.58 Å and 3 Sn at 3.21, 3.31 and 3.58 Å. Of the host's atoms, these have drawn together: Sn–Sn from 3.54 to 3.15 Å. The sheet bends by 0.5 Å across the cell.", "largest_moments_μB": ["Sn 0.52", "O 0.10", "O 0.09", "O 0.08", "O 0.08"], "Bader_charges_e": ["O -1.34", "O -1.28", "Na +0.90"], "one_electron_levels_in_the_gap_eV": {"HSE06": ["2.38: up, empty, 55% on Sn, 44% on O", "3.49: up, empty, 69% on Sn, 30% on O", "3.75: up, empty, 65% on Sn, 31% on O", "3.82: up, empty, 66% on Sn, 30% on O", "3.95: up, empty, 67% on Sn, 33% on O", "1.30: down, empty, 63% on Sn, 36% on O", "2.39: down, empty, 55% on Sn, 44% on O", "3.49: down, empty, 69% on Sn, 30% on O", "3.78: down, empty, 66% on Sn, 31% on O", "3.84: down, empty, 66% on Sn, 30% on O, 5% on Na", "3.95: down, empty, 67% on Sn, 33% on O"], "r²SCAN+rVV10 with spin–orbit coupling": ["0.53: empty", "0.78 (×2): empty", "3.25: empty", "3.29: empty"]}, "charge_correction_eV": 3.04, "nearest_atoms": ["O 0.75 0.22 1.08", "O -1.32 -1.31 -0.53", "Na 1.14 2.46 1.57", "Sn 3.07 0.45 -0.68", "Sn -0.87 0.48 0.05", "O 3.16 2.22 0.50", "Sn 1.41 -1.63 1.88", "O 1.25 4.34 0.17", "Sn -2.63 -1.87 1.19", "O 0.97 -3.01 0.32", "Sn -0.55 -3.34 -1.20", "O -0.88 2.43 -0.03", "O 3.08 -1.27 0.63", "O -2.47 -3.60 -0.10", "O -2.71 0.61 0.82", "Sn 3.16 4.01 -0.55", "O -4.32 -1.58 0.01"], "next_states_found": [{"higher_by_eV": {"HSE06": 0.13}, "net_spin_μB": 1, "structure": "One Na lies 0.19 Å outwards and 0.40 Å sideways from a site of Sn, with 4 O at 2.33 (×2), 2.38 and 2.40 Å and 4 Sn at 3.29, 3.31 and 3.56 (×2) Å. Of the host's atoms, these have drawn together: Sn–Sn from 3.78 to 2.83 Å. The sheet bends by 0.6 Å across the cell."}, {"higher_by_eV": {"HSE06": 0.25}, "net_spin_μB": 3, "structure": "One Na lies 0.23 Å sideways from a site of Sn, with 4 O at 2.29 and 2.35 (×3) Å and 4 Sn at 3.35, 3.37 and 3.49 (×2) Å. The sheet bends by 0.3 Å across the cell."}]}, {"charge": 1, "method": "HSE06", "net_spin_μB": 0, "structure": "One O lies 0.87 Å along the normal and 0.63 Å sideways from a site of O, with 2 Sn at 1.93 and 2.10 Å and 1 Na at 2.34 Å. From it, that site's other neighbours are 1 Sn at 3.11 Å. One Sn lies 1.02 Å inwards and 0.31 Å sideways from a site of Sn, with 4 O at 1.94 (×3) and 2.00 Å, 2 Sn at 3.14 and 3.23 Å and 1 Na at 3.21 Å. One O lies 0.67 Å along the normal and 0.77 Å sideways from a site of O, with 3 Sn at 1.94, 2.22 and 2.28 Å. From it, that site's other neighbours are 1 Sn at 3.65 Å. One Na lies 0.05 Å outwards and 0.12 Å sideways from a site of Sn, with 4 O at 2.27, 2.29, 2.34 and 2.58 Å and 5 Sn at 3.21, 3.41, 3.54, 3.62 and 3.65 Å. The sheet bends by 0.3 Å across the cell.", "Bader_charges_e": ["O -1.34", "Sn +2.35", "O -1.28", "Na +0.89"], "one_electron_levels_in_the_gap_eV": {"HSE06": ["2.42: empty, 55% on Sn, 44% on O", "3.50: empty, 69% on Sn, 30% on O", "3.79: empty, 67% on Sn, 31% on O", "3.83: empty, 67% on Sn, 29% on O"], "r²SCAN+rVV10 with spin–orbit coupling": ["0.08 (×2): filled", "0.74 (×2): empty", "3.29 (×2): empty"]}, "charge_correction_eV": 0.81, "nearest_atoms": ["O 0.89 0.13 1.13", "Sn -0.73 0.39 0.11", "O -1.18 -1.40 -0.47", "Na 1.44 2.39 1.38", "O -0.75 2.33 0.01", "O -2.58 0.50 0.87", "Sn 3.29 0.35 -0.84", "Sn 1.62 -1.71 1.85", "O 3.41 2.10 0.29", "Sn -2.48 -1.96 1.23", "O 1.10 -3.12 0.34", "Sn -0.41 -3.43 -1.16", "O 1.43 4.24 0.03", "O 3.22 -1.37 0.53", "O -2.31 -3.70 -0.05", "O -4.18 -1.69 0.05", "Sn -2.49 2.76 1.41", "Sn 3.36 3.95 -0.98"], "next_states_found": [{"higher_by_eV": {"HSE06": 0.03}, "net_spin_μB": 0, "structure": "One Na lies 0.12 Å outwards and 0.47 Å sideways from a site of Sn, with 4 O at 2.32 and 2.36 (×3) Å and 5 Sn at 3.27 (×2), 3.53 (×2) and 3.62 Å. Of the host's atoms, these have drawn together: Sn–Sn from 3.78 to 2.84 Å. The sheet bends by 0.5 Å across the cell."}, {"higher_by_eV": {"HSE06": 0.06}, "net_spin_μB": 2, "structure": "One Na lies 0.08 Å inwards from a site of Sn, with 4 O at 2.33 Å and 4 Sn at 3.29 (×2) and 3.51 (×2) Å. The sheet bends by 0.2 Å across the cell."}]}, {"charge": 0, "method": "HSE06", "net_spin_μB": 1, "structure": "One Na lies 0.15 Å inwards and 0.21 Å sideways from a site of Sn, with 4 O at 2.29 (×2) and 2.33 (×2) Å and 5 Sn at 3.29, 3.39, 3.43, 3.45 and 3.52 Å.", "largest_moments_μB": ["Sn 0.53", "O 0.10", "O 0.10", "O 0.08", "O 0.07"], "Bader_charges_e": ["Na +0.89"], "one_electron_levels_in_the_gap_eV": {"HSE06": ["0.07: up, filled, 60% on Sn, 40% on O", "0.14: up, filled, 60% on Sn, 40% on O", "3.87: up, empty, 61% on Sn, 29% on O, 11% on Na", "0.07: down, filled, 60% on Sn, 40% on O", "0.14: down, filled, 60% on Sn, 40% on O", "1.37: down, empty, 64% on Sn, 36% on O", "3.90: down, empty, 62% on Sn, 28% on O, 10% on Na"], "r²SCAN+rVV10 with spin–orbit coupling": ["0.08 (×2): filled", "0.16 (×2): filled", "0.71: empty", "3.34 (×2): empty"]}, "nearest_atoms": ["Na 0.00 0.00 1.06", "O -0.11 -2.18 0.25", "O -2.04 -0.05 -0.05", "O -0.02 2.02 -0.02", "O 1.90 -0.15 -0.22", "Sn -1.91 -2.00 -0.71", "Sn 1.81 1.82 -1.15", "Sn 1.66 -2.09 -1.09"], "next_states_found": [{"higher_by_eV": {"HSE06": 0.08}, "net_spin_μB": 1, "structure": "One Na lies 0.20 Å inwards and 0.18 Å sideways from a site of Sn, with 4 O at 2.27, 2.29 (×2) and 2.32 Å and 5 Sn at 3.38 (×2), 3.42 (×2) and 3.49 Å."}, {"higher_by_eV": {"HSE06": 0.1}, "net_spin_μB": 1, "structure": "One Na lies 0.33 Å sideways from a site of Sn, with 4 O at 2.30 (×2) and 2.32 (×2) Å and 4 Sn at 3.33 (×2) and 3.45 (×2) Å. Of the host's atoms, these have drawn together: Sn–Sn from 3.78 to 3.17 Å. The sheet bends by 0.2 Å across the cell."}]}, {"charge": -1, "method": "HSE06", "net_spin_μB": 0, "structure": "One Na lies 0.22 Å inwards from a site of Sn, with 4 O at 2.29 Å and 6 Sn at 3.38 (×4), 3.58 and 3.60 Å.", "Bader_charges_e": ["Na +0.88"], "one_electron_levels_in_the_gap_eV": {"HSE06": ["0.01: filled, 61% on Sn, 39% on O", "0.06: filled, 61% on Sn, 39% on O", "0.14: filled, 60% on Sn, 40% on O", "0.17: filled, 59% on Sn, 40% on O", "0.21: filled, 61% on Sn, 39% on O", "3.92: empty, 61% on Sn, 27% on O, 11% on Na"], "r²SCAN+rVV10 with spin–orbit coupling": ["0.02 (×2): filled", "0.06 (×2): filled", "0.16 (×2): filled", "0.19 (×2): filled", "0.24 (×2): filled", "3.38 (×2): empty"]}, "charge_correction_eV": 0.7, "nearest_atoms": ["Na 0.00 0.00 0.89", "O -1.98 0.06 -0.26", "O 1.98 -0.06 -0.27", "O -0.06 -2.12 -0.01", "O 0.06 2.11 -0.03", "Sn -1.86 -1.91 -1.18", "Sn 1.87 1.91 -1.18", "Sn 1.77 -2.01 -1.18", "Sn -1.79 2.00 -1.18"]}, {"charge": -2, "method": "HSE06", "net_spin_μB": 1, "structure": "One O lies 0.81 Å along the normal and 0.64 Å sideways from a site of O, with 3 Sn at 2.11 Å. From it, that site's other neighbours are 1 Sn at 3.20 Å. One Na lies 0.21 Å inwards and 0.16 Å sideways from a site of Sn, with 4 O at 2.28 and 2.32 (×3) Å and 6 Sn at 3.38 (×4) and 3.49 (×2) Å. Those two sites are 5.78 Å apart. The sheet bends by 0.2 Å across the cell.", "largest_moments_μB": ["Sn 0.41", "Sn 0.20", "Na 0.05"], "Bader_charges_e": ["O -1.36", "Na +0.87"], "one_electron_levels_in_the_gap_eV": {"HSE06": ["0.00: up, filled, 61% on Sn, 39% on O", "0.06 (×2): up, filled, 60% on Sn, 40% on O", "0.20: up, filled, 61% on Sn, 39% on O", "2.70: up, filled, 70% on Sn, 25% on O, 5% on Na", "0.01: down, filled, 60% on Sn, 40% on O", "0.07 (×2): down, filled, 61% on Sn, 39% on O", "0.19 (×2): down, filled, 60% on Sn, 40% on O", "3.67: down, empty, 65% on Sn, 25% on O, 10% on Na"], "r²SCAN+rVV10 with spin–orbit coupling": ["0.02 (×2): filled", "0.07 (×3): filled", "0.10: filled", "0.18: filled", "0.23 (×3): filled", "2.51: filled", "3.22: empty"]}, "charge_correction_eV": 2.85, "nearest_atoms": ["O -2.26 0.00 -0.87", "Na 3.89 0.00 0.85", "Sn -3.34 0.00 0.96", "Sn -1.78 2.00 -1.34", "Sn -1.78 -1.99 -1.34", "Sn 0.12 0.00 1.27", "O 1.82 0.00 -0.11", "O 3.93 1.96 -0.39", "O 3.93 -1.96 -0.39", "O 6.06 0.00 0.01", "O -0.14 -1.85 0.03", "O -0.14 1.85 0.03", "O -3.53 2.12 0.00", "O -3.53 -2.12 0.00", "O -5.34 0.00 -0.25", "Sn 1.94 1.80 -1.25", "Sn 1.94 -1.80 -1.25", "Sn 5.91 1.77 -1.22", "Sn 5.91 -1.77 -1.22"], "next_states_found": [{"higher_by_eV": {"HSE06": 0.4}, "net_spin_μB": 1, "structure": "One Na lies 0.08 Å inwards from a site of Sn, with 4 O at 2.37 Å and 6 Sn at 3.46 (×4) and 3.57 (×2) Å."}]}], "lowest_neutral_shapes_of_the_search": [{"method": "r²SCAN+rVV10, roughly, in the small cell", "above_the_lowest_eV": 0.0, "net_spin_μB": 1, "structure": "One Na lies 0.11 Å inwards and 0.31 Å sideways from a site of Sn, with 4 O at 2.29 (×2) and 2.31 (×2) Å and 6 Sn at 3.29, 3.41, 3.45 (×2) and 3.52 (×2) Å."}, {"method": "r²SCAN+rVV10, roughly, in the small cell", "above_the_lowest_eV": 0.02, "net_spin_μB": 1, "structure": "One Na lies 0.36 Å sideways from a site of Sn, with 4 O at 2.29 (×3) and 2.35 Å and 5 Sn at 3.33 (×2), 3.42 and 3.47 (×2) Å. Of the host's atoms, these have drawn together: Sn–Sn from 3.76 to 3.19 Å. The sheet bends by 0.2 Å across the cell."}], "run_times": ["r²SCAN+rVV10 single point in our DFT code (64 atoms): 26 s on 4 vCPUs (AMD EPYC).", "r²SCAN+rVV10 rough relaxations of the search, up to eight in turn, in our DFT code, 19 runs (64 atoms): 71 to 8,765 s each on 4 vCPUs (AMD EPYC 9755).", "relaxations with a learned potential, and not DFT (64 atoms): 4 s on one shared H100.", "r²SCAN+rVV10 single point in our DFT code, 7 runs (100 atoms): 32 to 194 s each on 16 vCPUs (AMD EPYC, AMD EPYC 9755).", "r²SCAN+rVV10 relaxation in our DFT code, 12 runs (100 atoms): 165 to 2,173 s each on 16 vCPUs (AMD EPYC 9755).", "HSE06 single point in our DFT code (100 atoms): 16 s on one H200.", "HSE06 relaxation in our DFT code, 18 runs (100 atoms): 12 to 119 s each on one H100.", "HSE06 search for a lower electronic state in our DFT code, 6 runs (100 atoms): 30 to 56 s each on one H100.", "r²SCAN+rVV10 search for a lower electronic state in our DFT code, 6 runs (100 atoms): 186 to 442 s each on 16 vCPUs (AMD EPYC 9755).", "screened hybrid single point in our DFT code (100 atoms): 31 s on one H200.", "screened hybrid single point with a search for a lower electronic state in our DFT code, 5 runs (100 atoms): 39 to 98 s each on one H100.", "rev-vdW-DF2 single point in our DFT code (100 atoms): 28 s on 16 vCPUs (AMD EPYC).", "rev-vdW-DF2 relaxation with a search for a lower electronic state in our DFT code, 5 runs (100 atoms): 226 to 521 s each on 16 vCPUs (AMD EPYC 9755, AMD EPYC 9845).", "r²SCAN+rVV10 spin–orbit single point in our DFT code (100 atoms): 14 s on one H100.", "r²SCAN+rVV10 spin–orbit single point with a search for a lower electronic state in our DFT code, 5 runs (100 atoms): 13 to 27 s each on one H100."]}